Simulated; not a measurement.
{"formula": "Na2Ta4O11", "space_group": "R-3c", "property": "a calculation that gave no result", "of": "the paramagnet's gap, local moments and mass enhancement, from its d electrons' repulsion", "method": {"name": "DFT+DMFT, starting from the crystal as relaxed in r²SCAN", "program": "Quantum ESPRESSO 7.5", "settings": {"double_counting": "following", "bands": "pbesol", "kelvin": 600, "anion_u": true}, "in_general": "Dynamical mean-field theory solves open d shells' density–density repulsion by quantum Monte Carlo, without magnetic order, spin–orbit coupling or correlations between atoms. It starts from DFT, with a fixed U lowering anions' p levels. U is from linear response (±0.5 eV), and J 70% of the atom's. Gaps are mostly within 1 eV of measurement (Fe₂O₃'s is nearly doubled), γ within about threefold. Some Mott insulators stay metallic. This calculation starts from PBEsol's bands. In our tests its gaps on r²SCAN's and PBEsol's bands differed by up to about 0.8 eV, either way. On r²SCAN's its γ was lower in 9 of 10 metals, typically by 15%, and so further below measurement in 8. On r²SCAN's bands over a third of the high-spin oxides of Mn, Fe and Co didn't settle, and so got no values. On PBEsol's, the fluoride MnF₂'s gap is 2 to 4 eV too narrow. Quantum ESPRESSO gives the bands and U. TRIQS gives the orbitals and lattice sums, and w2dynamics the Monte Carlo, which TRIQS repeats. Our own scripts run the loop, fit the self-energy, and derive gaps, masses and γ."}, "notes": ["Its times may leave out other runs that it had begun."], "structure": {"cell": {"a": 6.212, "c": 36.685}, "sites": [["Na", "12c", 0, 0, 0.1655], ["Ta", "6b", 0, 0, 0], ["Ta", "18e", 0.3633, 0, 0.25], ["O", "12c", 0, 0, 0.0939], ["O", "18e", 0.752, 0, 0.25], ["O", "36f", 0.0319, 0.2775, 0.5307]], "relaxed_in": "r²SCAN", "starting_structure": "a measured one from the Crystallography Open Database"}, "notes_on_the_results": {"notes": ["In PBEsol without spin, the d shells of Ta1 and Ta2 have under 0.25 states in the nearest 1.5 eV of the filled bands or of the empty ones. That is this method's cut-off, so it finds no open shell to correlate."]}, "run_times": {"this_calculation": ["Quantum ESPRESSO, PBEsol ground state with its orbital projections (34 atoms): 37 s on 16 vCPUs (AMD EPYC)."]}}